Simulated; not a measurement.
{"series": "SiFN(CH3)2* → N(CH3)2* + SiF*, on the clean faces of conductors", "what_changes": "the face", "about": "These values are gathered from the members' own records, and the series may have further members that aren't given here. A pair of members is compared in the methods that have both. The methods disagree on it if two put it in opposite orders, each by more than any stated margin, and it's otherwise too close to tell if one is within that margin. Signs are counted likewise. A percentage is null where the mean size is within the margin. Agreement between methods doesn't show that they're right.", "quantities": [{"quantity": "the reaction's energy, in eV", "methods_and_checks": ["Plane-wave PAW DFT. rev-vdW-DF2 made the structures and vibrations, from starts that learned potentials proposed, and r²SCAN+rVV10, optB88-vdW and RPBE are single points on those structures. optB88-vdW is close kin to rev-vdW-DF2, so their agreement shows little, and RPBE has no dispersion, so it binds large fragments too weakly. A star marks what is adsorbed. Each fragment is alone in its cell on a clean face, where a film that grows is crowded and rough. Energies are electronic, with no zero-point energy unless they say so. Against 9 binding energies of H, O and small molecules on Ru, Rh and Ir, derived from measurements, the mean absolute error was 0.33 eV (29% of the mean size) in rev-vdW-DF2, 0.49 (43%) in r²SCAN+rVV10, 0.33 (29%) in optB88-vdW and 0.29 (25%) in RPBE. In rev-vdW-DF2, all of them were too strong. RPBE's error is mostly that of NH₃ and two alkanes, which it binds too weakly or not at all. In rev-vdW-DF2, 7 differences between them of over 0.2 eV (0.61 on average) were 25% off, and 100% had the right sign. So rev-vdW-DF2 missed our pass mark (0.2 eV and 25%, with differences under 50% off and 85% right in sign). Trends between faces are barely tested. No measured case had a halogen, a precursor or a large ligand, or was on Mo or a compound."], "members": [{"member": "C49-TiSi₂(021)", "rev-vdW-DF2": -0.41, "r²SCAN+rVV10": -0.43, "optB88-vdW": -0.34, "RPBE": -0.26}, {"member": "C54-TiSi₂(111)", "rev-vdW-DF2": 0.16, "r²SCAN+rVV10": 0.19, "optB88-vdW": 0.25, "RPBE": 0.35}, {"member": "C54-TiSi₂(131)", "rev-vdW-DF2": 0.36, "r²SCAN+rVV10": 0.47, "optB88-vdW": 0.33, "RPBE": 0.16}, {"member": "CoSi(100)", "rev-vdW-DF2": 0.34, "r²SCAN+rVV10": 0.4, "optB88-vdW": 0.34, "RPBE": 0.27}, {"member": "CoSi₂(110)", "note": "SiFN(CH3)2* moves an atom of the slab by 1.32 Å, so it doesn't simply lie on the face as that was cut.", "rev-vdW-DF2": -0.59, "r²SCAN+rVV10": -0.84, "optB88-vdW": -0.38, "RPBE": -0.79}, {"member": "CoSi₂(111)", "rev-vdW-DF2": 0.08, "r²SCAN+rVV10": -0.18, "optB88-vdW": 0.23, "RPBE": -0.04}, {"member": "CsCl-type RuSi(110)", "rev-vdW-DF2": 0.9, "r²SCAN+rVV10": 0.92, "optB88-vdW": 0.94, "RPBE": 0.95}, {"member": "HfSi(210)", "rev-vdW-DF2": 0.81, "r²SCAN+rVV10": 1.02, "optB88-vdW": 0.74, "RPBE": 0.73}, {"member": "IrSi(011)", "rev-vdW-DF2": 0.73, "r²SCAN+rVV10": 0.83, "optB88-vdW": 0.74, "RPBE": 0.4}, {"member": "MnP-type RhSi(011)", "rev-vdW-DF2": 0.65, "r²SCAN+rVV10": 0.74, "optB88-vdW": 0.62, "RPBE": 0.28}, {"member": "Mo₃Si(110)", "rev-vdW-DF2": 0.38, "r²SCAN+rVV10": 0.4, "optB88-vdW": 0.43, "RPBE": 0.34}, {"member": "Mo₅Si₃(110)", "rev-vdW-DF2": -0.21, "r²SCAN+rVV10": -0.18, "optB88-vdW": -0.17, "RPBE": 0.08}, {"member": "NbSi₂(10-12)", "rev-vdW-DF2": -0.36, "r²SCAN+rVV10": -0.39, "optB88-vdW": -0.34, "RPBE": -0.39}, {"member": "NiSi(010)", "rev-vdW-DF2": 0.16, "r²SCAN+rVV10": 0.21, "optB88-vdW": 0.18, "RPBE": 0.15}, {"member": "NiSi(111)", "note": "SiFN(CH3)2* moves an atom of the slab by 0.8 Å, so it doesn't simply lie on the face as that was cut.", "rev-vdW-DF2": -0.18, "r²SCAN+rVV10": -0.19, "optB88-vdW": -0.2, "RPBE": -0.49}, {"member": "NiSi₂(111)", "rev-vdW-DF2": 0.37, "r²SCAN+rVV10": 0.48, "optB88-vdW": 0.33, "RPBE": 0.18}, {"member": "PtSi(011)", "rev-vdW-DF2": 0.07, "r²SCAN+rVV10": 0.09, "optB88-vdW": 0.05, "RPBE": -0.25}, {"member": "TaSi₂(10-12)", "rev-vdW-DF2": -0.19, "r²SCAN+rVV10": -0.22, "optB88-vdW": -0.18, "RPBE": -0.16}, {"member": "Ti₅Si₃(0001)", "note": "SiFN(CH3)2* has no spin in r²SCAN+rVV10, which would make the slab a stronger magnet. Its energy includes rev-vdW-DF2's change with spin less the clean slab's, of -0.01 eV. SiFN(CH3)2* had the program's warning on its electronic state: unconfirmed state. N(CH3)2* has no spin in r²SCAN+rVV10, which would make the slab a stronger magnet. Its energy includes rev-vdW-DF2's change with spin less the clean slab's, of -0.04 eV. N(CH3)2* had the program's warning on its electronic state: unconfirmed state. SiF* has no spin in r²SCAN+rVV10, which would make the slab a stronger magnet. Its energy includes rev-vdW-DF2's change with spin less the clean slab's, of -0.02 eV. SiF* had the program's warning on its electronic state: unconfirmed state.", "rev-vdW-DF2": 0.22, "r²SCAN+rVV10": 0.21, "optB88-vdW": 0.33, "RPBE": 0.38}, {"member": "ZrSi₂(021)", "rev-vdW-DF2": -0.75, "r²SCAN+rVV10": -0.72, "optB88-vdW": -0.64, "RPBE": -0.52}, {"member": "hexagonal MoSi₂(10-11)", "rev-vdW-DF2": 0.09, "r²SCAN+rVV10": 0.05, "optB88-vdW": 0.12, "RPBE": -0.06}, {"member": "tetragonal MoSi₂(110)", "rev-vdW-DF2": 0.43, "r²SCAN+rVV10": 0.56, "optB88-vdW": 0.45, "RPBE": 0.33}, {"member": "tetragonal MoSi₂(112)", "note": "SiFN(CH3)2* moves an atom of the slab by 1.57 Å, so it doesn't simply lie on the face as that was cut. SiF* moves distant atoms of the slab by up to 0.43 Å, so its energy may include a change of the face itself.", "rev-vdW-DF2": 0.16, "r²SCAN+rVV10": 0.17, "optB88-vdW": 0.23, "RPBE": -0.15}, {"member": "tetragonal WSi₂(112)", "note": "SiF* moves distant atoms of the slab by up to 0.41 Å, so its energy may include a change of the face itself.", "rev-vdW-DF2": 0.04, "r²SCAN+rVV10": 0.02, "optB88-vdW": 0.08, "RPBE": -0.22}, {"member": "δ-Ni₂Si(100)", "rev-vdW-DF2": 0.47, "r²SCAN+rVV10": 0.69, "optB88-vdW": 0.45, "RPBE": 0.39}], "agreement": {"margin": 0.05, "all methods but RPBE": {"on_each_member's_sign": {"agree": 21, "disagree": 1, "too_close_to_tell": 3}, "on_each_pair's_order": {"agree": 260, "disagree": 7, "too_close_to_tell": 33}}, "all methods": {"on_each_member's_sign": {"agree": 19, "disagree": 6}, "on_each_pair's_order": {"agree": 228, "disagree": 30, "too_close_to_tell": 42}}, "r²SCAN+rVV10 against rev-vdW-DF2": {"on_each_member's_sign": {"agree": 22, "disagree": 1, "too_close_to_tell": 2}, "on_each_pair's_order": {"agree": 270, "disagree": 2, "too_close_to_tell": 28}, "mean_difference": 0.0228, "mean_absolute_difference_as_percent_of_the_mean_size": 21.0, "mean_absolute_difference_in_changes_between_members_as_percent_of_their_mean_size": 23.5}, "optB88-vdW against rev-vdW-DF2": {"on_each_member's_sign": {"agree": 23, "disagree": 0, "too_close_to_tell": 2}, "on_each_pair's_order": {"agree": 269, "disagree": 0, "too_close_to_tell": 31}, "mean_difference": 0.0344, "mean_absolute_difference_as_percent_of_the_mean_size": 14.5, "mean_absolute_difference_in_changes_between_members_as_percent_of_their_mean_size": 14.7}, "RPBE against rev-vdW-DF2": {"on_each_member's_sign": {"agree": 19, "disagree": 4, "too_close_to_tell": 2}, "on_each_pair's_order": {"agree": 238, "disagree": 22, "too_close_to_tell": 40}, "mean_difference": -0.0828, "mean_absolute_difference_as_percent_of_the_mean_size": 46.9, "mean_absolute_difference_in_changes_between_members_as_percent_of_their_mean_size": 45.0}}}, {"quantity": "the barrier, as the rise from the reactants to the highest of them, the top and the products, in eV", "methods_and_checks": ["Plane-wave PAW DFT. rev-vdW-DF2 made the structures and vibrations, from starts that learned potentials proposed, and r²SCAN+rVV10, optB88-vdW and RPBE are single points on those structures. optB88-vdW is close kin to rev-vdW-DF2, so their agreement shows little, and RPBE has no dispersion, so it binds large fragments too weakly. A star marks what is adsorbed. Each fragment is alone in its cell on a clean face, where a film that grows is crowded and rough. Energies are electronic, with no zero-point energy unless they say so. Against 15 barriers of small molecules on Ru, Rh, Ir and NiAl, derived from measurements (three are those of functionals that match molecular beams, one of them RPBE), the mean absolute error was 0.41 eV (46% of the mean size) in rev-vdW-DF2, 0.50 (55%) in r²SCAN+rVV10, 0.35 (39%) in optB88-vdW and 0.16 (18%) in RPBE. On average rev-vdW-DF2 put the 7 from the gas 0.56 eV (77%) too low, the 5 splittings on the surface 0.29 eV (31%) too low and the 3 recombinations 0.28 eV (22%) too high. In rev-vdW-DF2, 29 differences between them of over 0.2 eV (0.87 on average) were 58% off, and 86% had the right sign. So rev-vdW-DF2 missed our pass mark (0.2 eV and 25%, with differences under 50% off and 85% right in sign). RPBE met it. Trends between faces are barely tested. No measured case had a halogen, a precursor or a large ligand, or was on Mo or a silicide."], "members": [{"member": "C49-TiSi₂(021)", "rev-vdW-DF2": 0.24, "r²SCAN+rVV10": 0.28, "optB88-vdW": 0.29, "RPBE": 0.16}, {"member": "C54-TiSi₂(111)", "note": "The minimum just after the top lies 0.27 eV below the products apart, so the way back from there is that much higher.", "rev-vdW-DF2": 0.52, "r²SCAN+rVV10": 0.58, "optB88-vdW": 0.58, "RPBE": 0.53}, {"member": "C54-TiSi₂(131)", "rev-vdW-DF2": 0.39, "r²SCAN+rVV10": 0.47, "optB88-vdW": 0.38, "RPBE": 0.32}, {"member": "CoSi(100)", "rev-vdW-DF2": 1.04, "r²SCAN+rVV10": 1.12, "optB88-vdW": 1.0, "RPBE": 0.93}, {"member": "CoSi₂(110)", "note": "SiFN(CH3)2* moves an atom of the slab by 1.32 Å, so it doesn't simply lie on the face as that was cut.", "rev-vdW-DF2": 0.49, "r²SCAN+rVV10": 0.53, "optB88-vdW": 0.59, "RPBE": 0.14}, {"member": "CoSi₂(111)", "rev-vdW-DF2": 0.47, "r²SCAN+rVV10": 0.43, "optB88-vdW": 0.57, "RPBE": 0.28}, {"member": "CsCl-type RuSi(110)", "rev-vdW-DF2": 1.07, "r²SCAN+rVV10": 1.1, "optB88-vdW": 1.02, "RPBE": 1.02}, {"member": "HfSi(210)", "note": "On a rigid slab the saddle has no imaginary mode, so its lowest one is left out of the rates.", "r²SCAN+rVV10": 1.23, "RPBE": 0.98}, {"member": "IrSi(011)", "rev-vdW-DF2": 0.8, "r²SCAN+rVV10": 0.88, "optB88-vdW": 0.84, "RPBE": 0.65}, {"member": "MnP-type RhSi(011)", "note": "The minimum just after the top lies 0.21 eV below the products apart, so the way back from there is that much higher.", "rev-vdW-DF2": 0.65, "r²SCAN+rVV10": 0.74, "optB88-vdW": 0.67, "RPBE": 0.46}, {"member": "Mo₃Si(110)", "rev-vdW-DF2": 0.77, "r²SCAN+rVV10": 0.74, "optB88-vdW": 0.87, "RPBE": 0.68}, {"member": "Mo₅Si₃(110)", "rev-vdW-DF2": 0.98, "r²SCAN+rVV10": 1.1, "optB88-vdW": 1.03, "RPBE": 1.12}, {"member": "NbSi₂(10-12)", "rev-vdW-DF2": 0.35, "r²SCAN+rVV10": 0.41, "optB88-vdW": 0.34, "RPBE": 0.28}, {"member": "NiSi(010)", "rev-vdW-DF2": 0.3, "r²SCAN+rVV10": 0.35, "optB88-vdW": 0.3, "RPBE": 0.22}, {"member": "NiSi(111)", "note": "SiFN(CH3)2* moves an atom of the slab by 0.8 Å, so it doesn't simply lie on the face as that was cut.", "rev-vdW-DF2": 0.57, "r²SCAN+rVV10": 0.71, "optB88-vdW": 0.54, "RPBE": 0.5}, {"member": "NiSi₂(111)", "rev-vdW-DF2": 0.51, "r²SCAN+rVV10": 0.65, "optB88-vdW": 0.49, "RPBE": 0.37}, {"member": "PtSi(011)", "rev-vdW-DF2": 0.58, "r²SCAN+rVV10": 0.68, "optB88-vdW": 0.56, "RPBE": 0.43}, {"member": "TaSi₂(10-12)", "rev-vdW-DF2": 0.38, "r²SCAN+rVV10": 0.43, "optB88-vdW": 0.37, "RPBE": 0.3}, {"member": "Ti₅Si₃(0001)", "note": "SiFN(CH3)2* has no spin in r²SCAN+rVV10, which would make the slab a stronger magnet. Its energy includes rev-vdW-DF2's change with spin less the clean slab's, of -0.01 eV. SiFN(CH3)2* had the program's warning on its electronic state: unconfirmed state. N(CH3)2* has no spin in r²SCAN+rVV10, which would make the slab a stronger magnet. Its energy includes rev-vdW-DF2's change with spin less the clean slab's, of -0.04 eV. N(CH3)2* had the program's warning on its electronic state: unconfirmed state. SiF* has no spin in r²SCAN+rVV10, which would make the slab a stronger magnet. Its energy includes rev-vdW-DF2's change with spin less the clean slab's, of -0.02 eV. SiF* had the program's warning on its electronic state: unconfirmed state. The top has no spin in r²SCAN+rVV10, which would make the slab a stronger magnet. Its energy includes rev-vdW-DF2's change with spin less the clean slab's, of -0.01 eV. The top had the program's warning on its electronic state: unconfirmed state.", "rev-vdW-DF2": 1.33, "r²SCAN+rVV10": 1.55, "optB88-vdW": 1.33, "RPBE": 1.36}, {"member": "ZrSi₂(021)", "rev-vdW-DF2": 0.51, "r²SCAN+rVV10": 0.66, "optB88-vdW": 0.56, "RPBE": 0.65}, {"member": "hexagonal MoSi₂(10-11)", "note": "In DFT a rough band between a minimum of the reactants and one of the products showed no saddle above both, so the top is the highest minimum on it.", "rev-vdW-DF2": 0.55, "r²SCAN+rVV10": 0.55, "optB88-vdW": 0.51, "RPBE": 0.43}, {"member": "tetragonal MoSi₂(110)", "rev-vdW-DF2": 0.86, "r²SCAN+rVV10": 0.99, "optB88-vdW": 0.88, "RPBE": 0.91}, {"member": "tetragonal MoSi₂(112)", "note": "SiFN(CH3)2* moves an atom of the slab by 1.57 Å, so it doesn't simply lie on the face as that was cut. SiF* moves distant atoms of the slab by up to 0.43 Å, so its energy may include a change of the face itself.", "rev-vdW-DF2": 0.16, "r²SCAN+rVV10": 0.17, "optB88-vdW": 0.24, "RPBE": 0.01}, {"member": "tetragonal WSi₂(112)", "note": "SiF* moves distant atoms of the slab by up to 0.41 Å, so its energy may include a change of the face itself. The top moves distant atoms of the slab by up to 0.41 Å, so its energy may include a change of the face itself.", "rev-vdW-DF2": 0.11, "r²SCAN+rVV10": 0.13, "optB88-vdW": 0.17, "RPBE": 0.03}, {"member": "δ-Ni₂Si(100)", "rev-vdW-DF2": 1.12, "r²SCAN+rVV10": 1.25, "optB88-vdW": 1.1, "RPBE": 1.26}]}]}